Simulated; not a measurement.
{"formula": "Ba6Ag5Ge", "space_group": "Immm", "property": "optical response and colour of a metal", "method": {"name": "r²SCAN", "program": "dft", "known_error": "In our tests on 21 metals, its reflectance near 633 nm missed the measured one by 4 percentage points in the median, but by 19 to 28 in copper, TiN and AuAl₂, and in an earlier test by 38 in VN."}, "notes": ["The spectrum is that of independent particles, without local fields or spin–orbit coupling. The free electrons' damping isn't calculated, but taken as 0.1 eV. The transitions between bands are smeared by 0.1 eV, and their lifetimes, which would smooth peaks and dips, are left out.", "A reflectance is a flat surface's at normal incidence, and the colour is that of its mirror reflection in daylight. They and ε are means over polarisations. The film is free-standing and has that mean ε, and the sunlight is AM1.5G. The sphere is far smaller than the wavelength, and a value for a range is a mean over photon energy. The dip is the lowest clear local minimum from 390 to 750 nm, and its place is only rough.", "r²SCAN puts the filled d bands of Ag too high, so any transitions from them begin too low, in a true metal by some tenths of an eV.", "The lowest plasmon is taken as the first energy at which ε₁ rises through zero with an ε₂ under 2, or under 5 if that zero is sharp. The strongest peak of energy loss can lie far higher. Over 8 eV ε₁ often grazes zero, so the plasmon can be many eV wide, and another zero could have counted. Its energy hasn't been tested against measurement."], "structure": {"cell": {"a": 5.736, "b": 8.209, "c": 17.246}, "sites": [["Ba", "4g", 0, 0.2604, 0], ["Ba", "8l", 0, 0.2447, 0.3384], ["Ag", "2b", 0, 0.5, 0.5], ["Ag", "4i", 0, 0, 0.1669], ["Ag", "4j", 0.5, 0, 0.3264], ["Ge", "2c", 0.5, 0.5, 0]], "relaxed_in": "r²SCAN", "starting_structure": "a calculated one from the Alexandria database"}, "values": {"unscreened_plasma_energy_of_free_electrons_eV": 2.66, "least_unscreened_plasma_energy_over_polarisations_eV": 2.35, "polarisation_of_plasmon_and_onset": "along a", "lowest_plasmon_eV": 8.65, "interband_onset_eV": null, "reflectance_percent": {"450 nm": 49, "550 nm": 37, "633 nm": 34, "650 nm": 36}, "permittivity_at_633_nm": {"ε1": 1.1, "ε2": 7.1}, "dip_in_reflectance": {"wavelength_nm": 610, "reflectance_percent": 33}, "interband_ε2": {"0.5 eV": 35, "0.75 eV": 26, "1 eV": 27, "1.25 eV": 16, "1.5 eV": 11, "2 eV": 7.2, "3 eV": 8.9, "5 eV": 5.0}, "colour_CIELAB": {"L*": 67, "a*": 1, "b*": -12, "C*": 12}, "sunlight_absorbed_by_an_opaque_piece_percent": 49, "daylight_through_a_10_nm_film_percent": 43, "width_of_hyperbolic_range_eV": 0.0, "absorption_of_a_small_sphere_in_water_um2_per_um3": {"400 to 700 nm": 23, "700 to 1350 nm": 11}, "mean_interband_ε2_from_800_to_2500_nm": 23}, "ground_state": {"method": "r²SCAN", "program": "dft", "energy_above_hull_meV_per_atom": 59, "magnetic_order": "none"}, "notes_on_the_results": {"notes": ["The free electrons' plasma energy is 2.66 eV (3.0 along a, 2.6 along b and 2.3 along c). The plasmon is given for light polarised along a, where the crystal conducts best. That polarisation's ε₁ first rises through zero at 1.93 eV, but with an ε₂ of 6.8 that is too damped to count as a plasmon. The lowest zero that is sharp, or has little loss, is the plasmon at 8.65 eV.", "Up to 8 eV, the mean ε₂ of the transitions between bands has local peaks of 12 at 2.6 eV, 5.0 at 5.0 eV and 2.2 at 6.9 eV. For light polarised along a, the ε₂ of the transitions between bands is already over 1 at 0.3 eV, the lowest energy that is looked at, so no onset is given. A clear window, in which it stays under 1 just above the plasmon, is looked for only where the plasmon lies under 5 eV.", "At 633 nm, depending on the polarisation, it reflects 34% along a, 37% along b and 31% along c, a contrast of 5 points by the unrounded values.", "Between 0.5 and 5 eV, a small sphere of it in water absorbs with its most prominent peak at 4.00 eV, where its cross-section for each volume is 76 μm² per μm³ and ε is −1.3 + 3.6i for the polarisation that absorbs most. The sphere's plasmon needs ε₁ near −3.5 and a small ε₂.", "From 4.24 eV to 4.96 eV, ε₁ is negative for one polarisation and positive for another, and that is the widest of several such stretches. But to count as hyperbolic it has to be larger in size than ε₂ in both, and no such range is 0.05 eV wide. Within that stretch it comes nearest at 4.37 eV, where ε is 0.51 + 3.7i along a, 0.31 + 3.2i along b and −0.55 + 3.8i along c."]}, "run_times": {"this_property": ["r²SCAN single point with independent-particle optics (12 atoms, 144 k-points, 224 bands, k·p interpolation between the k-points): 3.2 min on 4 vCPUs (Intel Xeon)."]}}